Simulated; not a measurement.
{"formula": "La2CdRhO6", "space_group": "P2_1/c", "property": "band gap", "method": {"name": "HSE06, without phonons or spin–orbit coupling", "program": "dft", "known_error": "In our one test on a magnet of a 4d or 5d metal HSE06's gap was about 2 eV wider than the measured one, and in 44 magnetic insulators of 3d metals it missed by 0.7 eV on average."}, "notes": ["The least direct gap is taken within one spin.", "An atomic sphere holds only a third to three quarters of a 4d or 5d ion's spin.", "Coordinates of k are in the reciprocal axes of the conventional cell.", "The remaining notes are on the crystal's structure and ground state.", "r²SCAN can choose the wrong magnetic order, or give one to a crystal that really has none."], "caution": "Some of these results are doubtful; see the notes after them.", "values": {"band_gap_eV": 1.47, "gap_type": "indirect", "valence_top_at": "Γ", "conduction_bottom_at": "zone-boundary point k = (0.5, 0, 0)", "least_direct_gap_eV": 1.55, "least_direct_gap_at": "Γ", "sizes_of_the_largest_moments_within_atomic_spheres_μB": {"Rh": 0.59}}, "structure": {"cell": {"a": 5.624, "b": 5.914, "c": 9.884, "beta": 124.53}, "sites": [["La", "4e", 0.2628, 0.0615, 0.7484], ["Cd", "2a", 0, 0, 0], ["Rh", "2d", 0.5, 0, 0.5], ["O", "4e", 0.154, 0.0432, 0.2626], ["O", "4e", 0.2601, 0.6794, 0.0506], ["O", "4e", 0.3879, 0.2173, 0.0614]], "relaxed_in": "r²SCAN", "starting_structure": "a calculated one from the Alexandria database"}, "ground_state": {"method": "r²SCAN", "program": "dft", "energy_above_hull_meV_per_atom": 9, "band_gap_eV": 0.13, "magnetic_order": "ferromagnetic"}, "notes_on_the_results": {"notes": ["Both edges belong to the minority spin.", "HSE06 can hold up moments and open a false gap in a compound of a 4d or 5d metal that is really a metal, as many ruthenates and molybdates are.", "The remaining notes are on the crystal's structure and ground state.", "The ground state leaves out spin–orbit coupling, which is strong on Rh, and can change or remove the moments, and with them the order and any gap."]}, "run_times": {"this_property": ["HSE06 single point with band energies, 2 runs (20 atoms, 36 k-points, spin-polarised): 2.1 min (bands at 5 k-points) and 3.5 min (bands at 6 k-points) on 16 vCPUs (Intel Xeon)."]}}